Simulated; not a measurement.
{"formula": "PdPtGe2", "space_group": "P2_1/m", "property": "electric field gradients and quadrupole couplings", "method": {"name": "r²SCAN", "program": "our DFT code", "known_error": "These runs use's own PAW data, which differ from the ground state's."}, "notes": ["The gradients are for atoms at rest. Vzz is the tensor's principal value of largest size. A coupling is the size of eQVzz/h, for the isotope's tabulated quadrupole moment Q (Stone, IAEA, INDC(NDS)-0833, 2021). A site's number counts its element's sites in the structure's order.", "Spin–orbit coupling is left out, which can move the gradients at and beside Pt. In our tests it moved some heavy elements' by next to nothing, and Bi's in Bi₂Se₃ by over half.", "We haven't compared a gradient at Pt with measurement, so the known error doesn't cover it."], "caution": "Some of these results are doubtful; see the notes after them.", "values": {"sites": {"Pd": {"Vzz_1e21_V_per_m2": 2.58, "asymmetry": 0.33, "isotope": "105Pd", "quadrupole_coupling_size_MHz": 41.2, "highest_NQR_line_MHz": 12.1}, "Pt": {"Vzz_1e21_V_per_m2": 6.56, "asymmetry": 0.28, "Vzz_axis": "along b"}, "Ge1": {"Vzz_1e21_V_per_m2": -7.12, "asymmetry": 0.67, "isotope": "73Ge", "quadrupole_coupling_size_MHz": 33.7, "highest_NQR_line_MHz": 5.41}, "Ge2": {"Vzz_1e21_V_per_m2": -6.79, "asymmetry": 0.89, "isotope": "73Ge", "quadrupole_coupling_size_MHz": 32.2, "highest_NQR_line_MHz": 5.0}}}, "structure": {"cell": {"a": 5.767, "b": 3.658, "c": 6.185, "beta": 90.17}, "sites": [["Pd", "2e", 0.0009, 0.25, 0.1909], ["Pt", "2e", 0.501, 0.25, 0.3047], ["Ge", "2e", 0.1904, 0.25, 0.5835], ["Ge", "2e", 0.6856, 0.25, 0.9161]], "relaxed_in": "r²SCAN", "starting_structure": "a calculated one from the Open Quantum Materials Database"}, "ground_state": {"method": "r²SCAN", "program": "our DFT code", "energy_above_hull_meV_per_atom": 0, "magnetic_order": "none"}, "notes_on_the_results": {"notes": ["By Löwdin's projections in our DFT code, Pt's d orbitals hold 8.95 electrons, and dxy + dx²−y² − (dxz + dyz)/2 − dz² is −0.02, with z along the axis of Vzz. These counts move charge from anions to cations, so they compare only between sites with like neighbours, and to about 0.03 electron. A positive imbalance makes Vzz more positive, but uneven p orbitals, which aren't counted, often outweigh it.", "The gradient at Pd and Pt is what is left of large parts that cancel. In our repeats of gradients over 0.3 × 10²¹ V/m² that passed our other checks, our DFT code's and VASP's sizes differed by over a quarter at 3 of 36 sites of Pd.", "At Pd, Ge1 and Ge2, a coarser mesh of k-points may change the gradient by up to a quarter, or by 0.04 × 10²¹ V/m² where it is small.", "Where the asymmetry is near 1, Vzz's sign and axis say little."]}, "run_times": {"this_property": ["Our DFT code, r²SCAN single point with electric field gradients (8 atoms, 2,880 k-points): 79 s on 16 vCPUs (Intel Xeon).", "Our DFT code, r²SCAN single point with electric field gradients on a coarser k-mesh as a check (8 atoms, 1,430 k-points): 44 s on 4 vCPUs (Intel Xeon).", "Our DFT code, r²SCAN single point (8 atoms, 672 k-points): 15 s on 16 vCPUs (AMD EPYC).", "Together these used 28 vCPU-minutes."]}}